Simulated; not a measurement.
{"formula": "PaRuAsH", "space_group": "P4/nmm", "property": "relaxed structure and formation energy", "method": {"name": "r²SCAN", "program": "dft", "known_error": "On compounds of Pa to Cm in our tests, with or without rVV10, it missed over 50 measured formation enthalpies by 0.07 to 0.08 eV per atom and 147 volumes by 2.2% on average. Its competing phases and elements may have used any of our builds. Put on one zero, their energies agreed within 0.13 meV per atom in nine of ten, but about one magnetic run in fifty ended in another state."}, "notes": ["A learned potential took the relaxation's first steps, and DFT finished it. No distortion of lower symmetry was looked for, except any that an order of spins or orbitals brings, so the crystal may be unstable against one.", "The values with spin–orbit coupling rest on a further run, with no atom moved. All the others leave it out. With Pa to Cm we haven't tested the coupling's effect on the formation energy against measurement, and it can differ much between functionals and between programs.", "The hull is built from a list of measured and predicted phases of these elements, in the same method. Most of those were relaxed by a learned potential and then loosely by DFT, which in a few left the potential's cell as it was.", "In our tests the cohesive energies of 22 transition metals missed by 0.4 eV per atom on average, and a compound carries its elements' errors in proportion.", "In our tests the cohesive energies of Th to Cm missed by up to 1 eV per atom.", "The states at the Fermi level are averaged over about 0.1 eV.", "The formation energy leaves out zero-point energy, which matters with so much hydrogen.", "Our list of phases has no other structure of this formula, so none was compared.", "Few compounds of Pa have been made, so a missing competing phase is likelier than usual.", "Protactinium has no stable isotope, so this crystal is radioactive.", "DFT can miss strong correlation in the 5f bands of protactinium, so the real states at the Fermi level may be quite different."], "structure": {"origin_choice": 2, "cell": {"a": 4.119, "c": 6.863}, "sites": [["Pa", "2c", 0.25, 0.25, 0.3258], ["Ru", "2a", 0.75, 0.25, 0], ["As", "2c", 0.25, 0.25, 0.7896], ["H", "2b", 0.75, 0.25, 0.5]], "relaxed_in": "r²SCAN", "before_relaxation": {"source": "a calculated one from the Alexandria database", "space_group": "P4/nmm", "origin_choice": 2, "cell": {"a": 4.132, "c": 6.872}, "sites": [["Pa", "2c", 0.25, 0.25, 0.3278], ["Ru", "2a", 0.75, 0.25, 0], ["As", "2c", 0.25, 0.25, 0.786], ["H", "2b", 0.75, 0.25, 0.5]]}}, "values": {"formation_energy_eV_per_atom": -0.742, "energy_above_hull_meV_per_atom": 0, "cohesive_energy_eV_per_atom": 5.21, "band_gap_eV": 0.0, "states_at_fermi_level_per_eV_per_atom": 0.63, "unenhanced_sommerfeld_coefficient_mJ_per_K2_per_mol_of_atoms": 1.48, "density_g_per_cm3": 11.64, "volume_Å3_per_atom": 14.56, "magnetic_order": "none", "formation_energy_with_spin_orbit_eV_per_atom": -0.758, "band_gap_with_spin_orbit_eV": 0.0, "states_at_fermi_level_with_spin_orbit_per_eV_per_atom": 0.63, "dimensions_of_bonding": 3, "is_polar": false, "nearest_neighbours_Å": {"Pa–H": 2.38, "Ru–As": 2.52}, "neighbours": {"Pa": "4 H at 2.38 Å, 5 As (4 at 3.02 and 1 at 3.18 Å), 4 Ru at 3.04 Å and 4 Pa at 3.77 Å [1 more As at 3.68 Å]", "Ru": "4 As at 2.52 Å, 4 Ru at 2.91 Å and 4 Pa at 3.04 Å [RuAs₄ tetrahedron]", "As": "4 Ru at 2.52 Å and 5 Pa (4 at 3.02 and 1 at 3.18 Å)", "H": "4 Pa at 2.38 Å"}, "lowest_mixture_of_other_formulas": [{"formula": "Pa4Ru7As6", "space_group": "Im-3m", "share_of_atoms": 0.373, "formation_energy_eV_per_atom": -0.806, "structure_is_by_analogy": true}, {"formula": "PaAsH", "space_group": "P-6m2", "share_of_atoms": 0.355, "formation_energy_eV_per_atom": -0.959, "structure_is_from": "OQMD"}, {"formula": "PaRuH6", "space_group": "R-3m", "share_of_atoms": 0.14, "formation_energy_eV_per_atom": -0.33, "structure_is_from": "Alexandria"}, {"formula": "PaRu3H", "space_group": "Pm-3m", "share_of_atoms": 0.132, "formation_energy_eV_per_atom": -0.382, "structure_is_from": "Alexandria"}], "energy_above_that_mixture_meV_per_atom": -5}, "notes_on_the_results": {"notes": ["Through its 5 As and 4 H, Pa shares faces with 8 Pa, edges with 4 Ru, and corners with 4 Pa and 12 Ru. Through its 4 As, Ru shares edges with 4 Pa and 4 Ru, and corners with 12 Pa and 4 Ru (Ru–As–Ru 110°).", "The formation energy is relative to tetragonal Pa, hcp Ru, black As (not its usual form) and H₂ molecules.", "No lower state came from starting with parallel or opposed spins."]}, "run_times": {"relaxation_and_ground_state": ["The learned potential PET-MAD, first guess at the structure, which DFT may not use (8 atoms): 11 s on 4 vCPUs (AMD EPYC).", "r²SCAN single point, 10 runs: from 9 s (8 atoms, 294 k-points, light settings) to 34 s (16 atoms, 144 k-points, spin-polarised, light settings) on 4 vCPUs (Intel Xeon), summing to 2.8 min.", "r²SCAN single point, 2 runs (16 atoms, spin-polarised, light settings): 18 s (147 k-points) and 29 s (144 k-points) on 16 vCPUs (Intel Xeon).", "r²SCAN relaxation (8 atoms, 384 k-points, 6 steps): 21 s on 4 vCPUs (Intel Xeon).", "r²SCAN single point with band energies (8 atoms, 384 k-points, bands at 186 k-points): 20 s on 4 vCPUs (Intel Xeon).", "r²SCAN single point with density of states (8 atoms, 245 k-points, 1,960-point k-mesh for the density of states): 16 s on 4 vCPUs (Intel Xeon).", "r²SCAN+SOC single point with density of states (8 atoms, 245 k-points, 1,960-point k-mesh for the density of states): 19 s on 16 vCPUs (Intel Xeon).", "Together these used 33 vCPU-minutes."]}}